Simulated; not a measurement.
{"formula": "Fe2CuGe2", "space_group": "Pmma", "property": "orbital make-up of the electronic states", "method": {"name": "r²SCAN, with Löwdin's projections of the states", "program": "our DFT code", "known_error": "In our tests on 61 crystals, our DFT code and VASP agreed within 0.05 eV on a centre and 1 point on a share nine times in ten, but another choice of orbitals often changes a share by 10 to 60% of itself, and typically moves a centre by 0.1 eV, or by 0.3 for an early metal's d and 0.7 for a metal's p."}, "notes": ["Our DFT code projects the states on free atoms' orbitals, made orthogonal by Löwdin's method, and our own script averages over energy, so counts and shares are approximate.", "A shell's centre is the mean energy of the middle 80% of its filled states, over all its element's atoms, and its marks are the means around their 10% and 90% points. Its count includes its share of the bonds, so a formally empty shell has one too.", "Energies are from the Fermi level, and states are counted down to −12 eV, or −17 for Ge 4s and Ge 4p. A shell may have gaps between its marks, so its centre is a mean and needn't be a level. Weight in a distant band can pull a mark far out, and the centre too.", "Densities of states are of both spins, and are converged to about 5%, except beside narrow peaks and in dips. Those at the Fermi level are averaged over about 0.1 eV, so beside a steep edge they take in its tail.", "The rest of the states lies in shells that aren't named, such as most elements' outer s, or in no orbital, as between the atoms. Most metals' empty p shells aren't projected on, so their neighbours' counts and shares take in part of that weight.", "The remaining notes are on the crystal's structure and ground state.", "r²SCAN puts the magnetic metals Cr, Fe and Co too low in energy beside many of their compounds, so one that has been made can seem unstable, most of all where that element is among its competing phases.", "r²SCAN can give a metal moments that are too large, or that the real one lacks, and can choose the wrong order."], "caution": "The crystal's structure or ground state is in some doubt; see the notes after the results.", "structure": {"cell": {"a": 4.918, "b": 3.97, "c": 6.92}, "sites": [["Fe", "2a", 0, 0, 0], ["Fe", "2e", 0.25, 0, 0.3447], ["Cu", "2d", 0, 0.5, 0.5], ["Ge", "2e", 0.25, 0, 0.6913], ["Ge", "2f", 0.25, 0.5, 0.1356]], "relaxed_in": "r²SCAN", "starting_structure": "a measured one from the Crystallography Open Database"}, "values": {"filled_shells": {"Fe 3d": {"electrons_per_atom": 6.9, "centre_eV": -2.51, "lower_mark_eV": -4.7, "upper_mark_eV": -0.6}, "Cu 3d": {"electrons_per_atom": 9.7, "centre_eV": -3.25, "lower_mark_eV": -4.6, "upper_mark_eV": -1.9}, "Ge 4s": {"electrons_per_atom": 1.5, "centre_eV": -9.18, "lower_mark_eV": -11.2, "upper_mark_eV": -3.9}, "Ge 4p": {"electrons_per_atom": 3.0, "centre_eV": -3.89, "lower_mark_eV": -7.2, "upper_mark_eV": -1.2}}, "states_at_the_fermi_level_per_eV_per_atom": 0.28, "mean_states_per_eV_per_atom_in_ranges_from_the_fermi_level": {"−1.5 to 0 eV": 0.75, "−0.3 to 0 eV": 0.32, "0 to 0.3 eV": 0.25, "0 to 1.5 eV": 0.49}, "shares_at_the_fermi_level_percent": {"Fe 3d": 70, "Ge 4p": 19, "Cu 3d": 4, "Ge 4s": 1, "the rest": 7}, "states_at_the_fermi_level_per_eV_per_atom_of_its_element": {"Fe 3d": 0.49, "Cu 3d": 0.049, "Ge 4s": 0.006, "Ge 4p": 0.13}}, "ground_state": {"method": "r²SCAN", "program": "our DFT code", "energy_above_hull_meV_per_atom": 52, "magnetic_order": "antiferromagnetic"}, "notes_on_the_results": {"notes": ["Within 1.5 eV of the Fermi level the density of states, per eV and atom and averaged over about 0.1 eV, is highest (1.00) at −0.80 eV. Within 1.5 eV of the Fermi level it is lowest (0.24) at +0.20 eV.", "The remaining notes are on the crystal's structure and ground state.", "Against the structure on which the magnetic orders were first compared, the lowest one's relaxation strains the crystal by up to 2.6% and shifts atoms by up to 0.12 Å."]}, "run_times": {"this_property": ["Our DFT code, r²SCAN single point with density of states (20 atoms, 175 k-points, 1,400-point k-mesh for the density of states, spin-polarised): 2.0 min on 16 vCPUs (AMD EPYC)."]}}